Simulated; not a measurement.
{"formula": "PuTaO6", "space_group": "C2/m", "property": "relaxed structure and formation energy", "method": {"name": "r²SCAN+U (U = 1 eV on Pu)", "program": "dft", "known_error": "On 18 oxides and halides of Np and Pu in our tests, each left out of the fit of its elements' energies, it missed measured formation enthalpies by 0.04 eV per atom on average, but, partly against estimated enthalpies, it put some halides 0.05 to 0.27 too low."}, "notes": ["A learned potential took the relaxation's first steps, and DFT finished it. No distortion of lower symmetry was looked for, except any that an order of spins or orbitals brings, so the crystal may be unstable against one.", "The values with spin–orbit coupling rest on a further run, with no atom moved and the spins started along c. All the others leave it out.", "The hull is built from a list of measured and predicted phases of these elements, in the same method. Most of those were relaxed by a learned potential and then loosely by DFT, which in a few left the potential's cell as it was.", "The energies of the metals with a U, and of O₂, F₂ and Cl₂, each have a shift that is fitted to measured formation enthalpies.", "The density takes Pu's mass number as 244.", "A label such as O1 counts that element's sites, in the structure's order.", "The formation energy is relative to Pu's fitted energy, bcc Ta and O₂'s fitted energy.", "Our list of phases has no other structure of this formula, so none was compared.", "The moments on plutonium are the spins alone, without the orbital moment, which opposes the spin and is usually as large or larger. The real moments on plutonium, and their order, may be quite different, or they may vanish.", "Plutonium has no stable isotope, so this crystal is radioactive.", "Its gap is called direct or indirect in the zone of the magnetic cell, which is twice as large as the crystal's primitive cell and folds its bands.", "The formation energy isn't corrected for spin–orbit coupling.", "In our tests on NpO₂ and PuO₂, the gap in r²SCAN+U was 0.9 to 1.4 eV too narrow (against the measured gaps in McCleskey et al., J. Appl. Phys. 113, 013515, 2013).", "With spin–orbit coupling a gap in r²SCAN+U is usually too narrow, so it needn't be nearer the real one than the gap without.", "r²SCAN+U can choose the wrong magnetic order, or give one to a crystal that really has none."], "caution": "Some of these results are doubtful; see the notes after them.", "structure": {"cell": {"a": 9.421, "b": 5.594, "c": 5.432, "beta": 125.3}, "sites": [["Pu", "2a", 0, 0, 0], ["Ta", "2d", 0, 0.5, 0.5], ["O", "4i", 0.2511, 0, 0.3405], ["O", "8j", 0.0451, 0.2515, 0.7935]], "relaxed_in": "r²SCAN+U (U = 1 eV on Pu)", "before_relaxation": {"source": "a calculated one from the Alexandria database", "space_group": "C2/m", "cell": {"a": 9.72, "b": 5.651, "c": 5.613, "beta": 125.26}, "sites": [["Pu", "2a", 0, 0, 0], ["Ta", "2d", 0, 0.5, 0.5], ["O", "4i", 0.2516, 0, 0.2945], ["O", "8j", 0.0214, 0.2516, 0.7697]]}}, "values": {"formation_energy_eV_per_atom": -2.515, "energy_above_hull_meV_per_atom": 255, "band_gap_eV": 1.41, "gap_is_direct": false, "least_direct_gap_eV": 1.43, "density_g_per_cm3": 7.41, "volume_Å3_per_atom": 14.6, "magnetic_order": "antiferromagnetic", "kind_of_order_is_decided_in_this_method": true, "net_moment_μB_per_formula_unit": 0.0, "band_gap_with_spin_orbit_eV": 1.25, "dimensions_of_bonding": 3, "is_polar": false, "nearest_neighbours_Å": {"Ta–O": 1.97, "Pu–O": 1.99}, "neighbours": {"Pu": "6 O at 1.99 Å [PuO₆ octahedron]", "Ta": "6 O at 1.97 Å [TaO₆ octahedron]", "O1": "1 Ta at 1.97 Å and 1 Pu at 1.99 Å", "O2": "1 Ta at 1.97 Å and 1 Pu at 1.99 Å"}, "shortest_distances_of_other_pairs_Å": {"Pu–Ta": 3.84}, "lowest_mixture_of_other_formulas": [{"formula": "PuTa3O10", "space_group": "Fddd", "share_of_atoms": 0.583, "formation_energy_eV_per_atom": -3.199, "structure_is_by_analogy": true}, {"formula": "PuO2", "space_group": "Fm-3m", "share_of_atoms": 0.25, "formation_energy_eV_per_atom": -3.613, "structure_is_from": "the Materials Project"}, {"formula": "O2", "share_of_atoms": 0.167}], "energy_above_that_mixture_meV_per_atom": 255}, "notes_on_the_results": {"notes": ["Through its 6 O, Pu shares corners with 6 Ta. Through its 6 O, Ta shares corners with 6 Pu.", "Occupations of the f shells' natural orbitals, out of 1 for each spin, with U = 1 eV on Pu: Pu, majority 0.98, 0.48, 0.47 × 2, 0.25 × 2, 0.24 and minority 0.34, 0.33 × 2, 0.22, 0.21 × 2, 0.00. These 5f orbitals are found without spin–orbit coupling, which would mix them, so the real states are combinations of them.", "The electrons with a U may settle in several states, and this is the lowest that a search found in this cell."]}, "run_times": {"relaxation_and_ground_state": ["The learned potential PET-OMat, first guess at the structure, which DFT may not use (8 atoms): 12 s on 4 vCPUs (AMD EPYC).", "r²SCAN+U single point, 14 runs: from 12 s (8 atoms, 48 k-points, light settings) to 31 s (8 atoms, 4×4×4 k-mesh, spin-polarised) on 4 vCPUs (Intel Xeon), summing to 4.7 min.", "r²SCAN+U single point, 4 runs (spin-polarised): from 19 s (8 atoms, 4×4×4 k-mesh) to 39 s (16 atoms, 192 k-points) on 16 vCPUs (Intel Xeon), summing to 1.9 min.", "r²SCAN+U search for the lowest filling of the orbitals, 2 runs (spin-polarised, light settings): 13 s (16 atoms, 15 k-points) and 80 s (8 atoms, 3×3×3 k-mesh) on 4 vCPUs (Intel Xeon).", "r²SCAN+U relaxation (8 atoms, 4×4×4 k-mesh, spin-polarised, 12 steps): 3.5 min on 4 vCPUs (Intel Xeon).", "r²SCAN+U single point with band energies, 2 runs (16 atoms, 192 k-points, spin-polarised): 24 s (bands at 17 k-points) and 47 s (bands at 78 k-points) on 16 vCPUs (Intel Xeon).", "r²SCAN+U single point with band energies (16 atoms, 30 k-points, bands at 9 k-points, spin-polarised): 27 s on 4 vCPUs (Intel Xeon).", "r²SCAN+U+SOC single point with band energies, 2 runs (16 atoms, 30 k-points): 45 s (bands at 9 k-points) and 5.7 min (with a search for the band edges over many further k-points) on 16 vCPUs (Intel Xeon).", "Together these used 3.2 vCPU-hours."]}}